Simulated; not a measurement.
{"formula": "Na2NbI6", "space_group": "R-3", "property": "refractive index and optical absorption", "method": {"name": "r²SCAN+rVV10 by independent particles, moved to HSE06's gap, without excitons, local fields, phonons or spin–orbit coupling", "program": "dft", "known_error": "We have no test on magnets, and in our tests on 54 other crystals with direct gaps over 1.2 eV, it missed the refractive index measured below the gap by 3% on average."}, "notes": ["The shift exceeds the gap that it corrects, so the strength of the absorption near the edge is uncertain. Where that absorption is strong, the index is uncertain too, even at long wavelengths. In a magnet one shift for all transitions is crude, and those within an ion's own shell, which colour many such crystals, are missing. Its magnetic order, with its orbitals, has less symmetry than the given structure, and so adds to any difference between polarisations. Domains, or warmth, would average that part out. Local fields would lower the index and the absorption most for light polarised perpendicular to its layers. In our tests on four layered semiconductors, that index less the one within the layers was 0.2 to 0.6 too high, so a large birefringence may be half the real one, and a small one many times too small or of the wrong sign. If p, d or f levels of I form a band edge, spin–orbit coupling mixes them, which can brighten a weak or forbidden transition, though not one that parity forbids, and can shrink the spread between polarisations.", "Spin–orbit coupling, which is left out, may change the gap and this spectrum.", "The onsets share the error of HSE06's gap. In our one test on a magnet of a 4d or 5d metal HSE06's gap was about 2 eV wider than the measured one, and in 44 magnetic insulators of 3d metals it missed by 0.7 eV on average.", "Coordinates of k are in the reciprocal axes of the conventional cell.", "The remaining notes are on the crystal's structure and ground state.", "Without a U, the gap in r²SCAN+rVV10 of a compound with moments on an open d shell can be several times too narrow.", "r²SCAN+rVV10 can choose the wrong magnetic order, or give one to a crystal that really has none."], "caution": "Some of these results are doubtful; see the notes after them.", "values": {"refractive_index_at_long_wavelengths": 2.35, "electronic_permittivity": 5.53, "refractive_index_at_589_nm": 2.56, "refractive_index_at_589_nm_by_polarisation": {"across c": 2.5, "along c": 2.67}, "birefringence_at_long_wavelengths": 0.084, "birefringence_at_589_nm": 0.348, "abbe_number": null, "onset_of_direct_absorption_at_1_per_μm_eV": 1.23, "onset_above_band_gap_eV": 0.14, "onset_of_direct_absorption_at_10_per_μm_eV": 2.37, "direct_absorption_at_589_nm_per_μm": 1.3, "efficiency_of_an_ideal_solar_cell_0.5_μm_thick_by_direct_absorption_percent": 25.2}, "structure": {"cell": {"a": 7.563, "c": 19.899}, "sites": [["Na", "6c", 0, 0, 0.3251], ["Nb", "3a", 0, 0, 0], ["I", "18f", 0.0167, 0.3085, 0.0842]], "relaxed_in": "r²SCAN+rVV10", "starting_structure": "a calculated one, made by putting other elements into a structure from the Materials Project or the Crystallography Open Database and relaxing it with the learned potential PET-OMat"}, "ground_state": {"method": "r²SCAN+rVV10", "program": "dft", "energy_above_hull_meV_per_atom": 35, "magnetic_order": "ferromagnetic", "kind_of_order_is_decided_in_this_method": false}, "notes_on_the_results": {"notes": ["Every transition is moved up by 0.91 eV, which makes the least direct gap 1.14 eV, as in HSE06. The band gap in HSE06 is 1.09 eV, and without phonons nothing is absorbed between the two.", "The transition across r²SCAN+rVV10's least direct gap, at a point near k = (0, 0.51, 0.1), is forbidden or nearly so: its Kane energy 2|p|²/m is under 0.01 eV. No transition at that point up to 3.0 eV higher has a mean Kane energy of 1 eV.", "Some polarisation reaches 1 per μm at 1.16 eV, and at 1.31 eV all of them do, a spread of 0.14 eV.", "Up to 8 eV, the mean ε₂, smoothed by 0.1 eV, has peaks of 2.7 at 1.5 eV, 4.4 at 3.0 eV, 4.5 at 4.9 eV and 3.8 at 6.6 eV.", "Light of 589 nm lies above the direct gap, so the index there is the real part of a complex one, which we haven't tested and which can change fast with the wavelength. The mean index rises by 0.3383 from 656 to 486 nm, for an Abbe number of 4.6, which doesn't count, since the crystal absorbs at or near those wavelengths.", "The mean indices, the absorption, its onsets and the efficiency are from n and k averaged over the three principal polarisations, whose permittivities are the eigenvalues of the complex tensor. The electronic permittivity is the mean of those eigenvalues in the static limit, and so needn't be the mean index squared. At 589 nm the three polarisations have indices of 2.40, 2.57 and 2.70, and coefficients 4πk/λ of 0.16, 1.2 and 2.6 per μm. The principal polarisations aren't all linear here, so their indices differ from those of linear ones, which give the birefringence. The calculated state has less symmetry than the space group, so the principal polarisations aren't those that the space group singles out, and this spectrum is that of one domain. A figure across c is from ε averaged over that plane. The onsets that are given for single polarisations are for linear ones, which needn't be these. Where the polarisations differ much, a real film or powder can be far from their mean, depending on its grains' size and orientation.", "Sunlight (AM1.5G) offers 44.4 mA/cm² above the band gap of 1.09 eV, of which a film 500 nm thick on a mirror, with no reflection at its front, absorbs 34.6 by direct transitions. With only the radiative loss of a perfect absorber with that gap, a film's efficiency would be 25.2%. That is as uncertain as the absorption near the edge.", "The order of its orbitals, or a slight distortion, splits polarisations that the given structure makes alike, so the spread of the onsets is unsure, and the birefringence may owe something to that order.", "The remaining notes are on the crystal's structure and ground state.", "The magnetic order is undecided, since the lowest states are too close to rank with confidence.", "A distortion to a lower symmetry strains the crystal by up to 0.5% and shifts atoms by up to 0.02 Å, which is averaged out in the structure that is given."]}, "run_times": {"this_property": ["HSE06 single point with band energies (9 atoms, 3×3×3 k-mesh, bands at 10 k-points, spin-polarised): 3.2 min on 16 vCPUs (Intel Xeon).", "r²SCAN+rVV10 single point with independent-particle optics (9 atoms, 5×5×5 k-mesh, 128 bands, k·p interpolation between the k-points, spin-polarised): 1.9 min on 16 vCPUs (Intel Xeon).", "r²SCAN+rVV10 single point with independent-particle optics (9 atoms, 5×5×5 k-mesh, 1 k-point for the optics, 18 empty bands, spin-polarised): 90 s on 16 vCPUs (Intel Xeon).", "Together these used 1.8 vCPU-hours."]}}